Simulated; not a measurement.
{"formula": "Mg2Si", "space_group": "Pnma", "property": "phonon spectrum", "method": {"name": "harmonic phonons by finite displacements in r²SCAN", "program": "The DFT code for the forces and phonopy 4.13 for the interpolation, with our own scripts for the force constants and sums", "known_error": "In our tests on crystals that r²SCAN makes metals without moments, the entropy at 298 K was typically 2% from the measured one and at worst 13% too low (13 crystals), the highest optical frequency at Γ, without any longitudinal shift, typically 4% and at worst 14% (14), and the zone's boundary wasn't tested."}, "notes": ["The force constants are from frozen waves at 8 distinct wavevectors, on a superlattice that is at least 8 Å across. The softest waves were calculated again with more k-points.", "The electrons are smeared by 0.15 eV, which weakens any anomaly that comes from the Fermi surface.", "On a superlattice under 10 Å across the displacements may be off by 5% or more, since it has few of the long waves on which they rest.", "The sums over the modes are given whether or not the crystal survives to each temperature, and leave out anharmonicity, thermal expansion and the electrons' part.", "The k-points can move a metal's low modes far: in our tests a denser mesh raised one by half in one metal, and made a large imaginary one real in another.", "An instability that the Fermi surface causes between the calculated wavevectors could be missed, as could a weak one to a uniform strain.", "The Debye temperature is that of a Debye spectrum with the same mean frequency, and can lie far from the usual one, which rests on the sound waves.", "The dispersion's lines are in the reciprocal axes of the conventional cell, and run from Γ up to the wave that doubles the primitive cell. A point with * is interpolated, which is least sure for the lowest branches, and can make a real mode imaginary. On a superlattice under 10 Å across, a low mode with * can be off by half or more, as one was in our test of HfVGe.", "Wavevectors q are in the reciprocal axes of the conventional cell."], "values": {"has_imaginary_modes": false, "highest_frequency_cm-1": 353, "optical_frequencies_at_gamma_cm-1": [72, 117, 124, 127, 144, 145, 146, 160, 164, 174, 176, 185, 189, 194, 201, 201, 216, 217, 232, 250, 260, 270, 273, 274, 276, 277, 287, 304, 306, 322, 335, 342, 344], "frequencies_at_zone_boundary_cm-1": {"q = (0, 0, 1/2)": [48, 48, 78, 78, 131, 131, 152, 152, 156, 156, 163, 163, 171, 171, 180, 180, 188, 188, 205, 205, 225, 225, 242, 242, 260, 260, 274, 274, 281, 281, 303, 303, 340, 340, 353, 353], "q = (1/2, 0, 0)": [80, 80, 80, 80, 126, 126, 129, 129, 150, 150, 160, 160, 161, 161, 176, 176, 196, 196, 207, 207, 221, 221, 253, 253, 281, 281, 290, 290, 300, 300, 302, 302, 323, 323, 344, 344], "q = (1/2, 0, 1/2)": [101, 101, 109, 109, 110, 110, 128, 128, 155, 155, 156, 156, 161, 161, 200, 200, 207, 207, 211, 211, 217, 217, 218, 218, 269, 269, 274, 274, 288, 288, 299, 299, 345, 345, 352, 352], "q = (0, 1/2, 0)": [108, 108, 118, 118, 121, 121, 142, 142, 158, 158, 159, 159, 169, 169, 183, 183, 188, 188, 200, 200, 220, 220, 246, 246, 250, 250, 273, 273, 295, 295, 315, 315, 328, 328, 341, 341], "q = (0, 1/2, 1/2)": [109, 109, 119, 119, 124, 124, 138, 138, 143, 143, 159, 159, 164, 164, 178, 178, 194, 194, 200, 200, 217, 217, 237, 237, 255, 255, 288, 288, 298, 298, 321, 321, 329, 329, 341, 341], "q = (1/2, 1/2, 0)": [109, 109, 109, 109, 131, 131, 131, 131, 158, 158, 158, 158, 173, 173, 173, 173, 205, 205, 205, 205, 233, 233, 233, 233, 263, 263, 263, 263, 305, 305, 305, 305, 338, 338, 338, 338], "q = (1/2, 1/2, 1/2)": [110, 110, 110, 110, 136, 136, 136, 136, 145, 145, 145, 145, 169, 169, 169, 169, 202, 202, 202, 202, 240, 240, 240, 240, 270, 270, 270, 270, 300, 300, 300, 300, 338, 338, 338, 338]}, "dispersion_cm-1": {"(ζ, 0, 0)": {"ζ = 0": [0, 0, 0, 72, 117, 124, 127, 144, 145, 146, 160, 164, 174, 176, 185, 189, 194, 201, 201, 216, 217, 232, 250, 260, 270, 273, 274, 276, 277, 287, 304, 306, 322, 335, 342, 344], "ζ = 1/4*": [40, 46, 81, 93, 104, 119, 119, 141, 143, 148, 160, 164, 164, 184, 185, 187, 192, 195, 198, 216, 219, 235, 244, 250, 272, 273, 281, 289, 290, 300, 303, 303, 321, 331, 343, 344], "ζ = 1/2": [80, 80, 80, 80, 126, 126, 129, 129, 150, 150, 160, 160, 161, 161, 176, 176, 196, 196, 207, 207, 221, 221, 253, 253, 281, 281, 290, 290, 300, 300, 302, 302, 323, 323, 344, 344]}, "(0, ζ, 0)": {"ζ = 0": [0, 0, 0, 72, 117, 124, 127, 144, 145, 146, 160, 164, 174, 176, 185, 189, 194, 201, 201, 216, 217, 232, 250, 260, 270, 273, 274, 276, 277, 287, 304, 306, 322, 335, 342, 344], "ζ = 1/4*": [61, 63, 101, 113, 123, 130, 131, 142, 145, 147, 161, 167, 171, 183, 187, 187, 189, 197, 202, 204, 205, 238, 243, 256, 259, 263, 266, 267, 293, 297, 304, 307, 328, 334, 336, 343], "ζ = 1/2": [108, 108, 118, 118, 121, 121, 142, 142, 158, 158, 159, 159, 169, 169, 183, 183, 188, 188, 200, 200, 220, 220, 246, 246, 250, 250, 273, 273, 295, 295, 315, 315, 328, 328, 341, 341]}, "(0, 0, ζ)": {"ζ = 0": [0, 0, 0, 72, 117, 124, 127, 144, 145, 146, 160, 164, 174, 176, 185, 189, 194, 201, 201, 216, 217, 232, 250, 260, 270, 273, 274, 276, 277, 287, 304, 306, 322, 335, 342, 344], "ζ = 1/4*": [26, 42, 65, 81, 105, 127, 137, 145, 152, 156, 159, 164, 171, 176, 183, 184, 192, 203, 205, 208, 222, 233, 236, 247, 264, 270, 273, 278, 282, 285, 303, 305, 324, 345, 346, 348], "ζ = 1/2": [48, 48, 78, 78, 131, 131, 152, 152, 156, 156, 163, 163, 171, 171, 180, 180, 188, 188, 205, 205, 225, 225, 242, 242, 260, 260, 274, 274, 281, 281, 303, 303, 340, 340, 353, 353]}}, "density_of_states": {"bin_width_cm-1": 20, "percent_of_modes": [0, 0, 1, 2, 4, 6, 9, 8, 11, 8, 9, 5, 7, 6, 7, 6, 6, 5]}, "mean_frequency_cm-1": 211, "mean_frequency_by_element_cm-1": {"Mg": 202, "Si": 228}, "debye_temperature_of_the_mean_frequency_K": 404, "widest_gap_cm-1": 0, "zero_point_energy_meV_per_atom": 39.2, "vibrational_free_energy_meV_per_atom": {"50 K": 39, "100 K": 37, "200 K": 23, "298 K": -1, "600 K": -116, "1000 K": -327}, "vibrational_entropy_J_per_K_mol_atoms": {"50 K": 1.6, "100 K": 7.2, "200 K": 19.0, "298 K": 27.6, "600 K": 44.2, "1000 K": 56.7}, "isochoric_heat_capacity_J_per_K_mol_atoms": {"50 K": 4.2, "100 K": 12.7, "200 K": 20.4, "298 K": 22.7, "600 K": 24.4, "1000 K": 24.7}, "isochoric_specific_heat_at_298_K_J_per_g_K": 0.888, "mean_on_site_force_constant_N_per_m": {"Mg": 66, "Si": 97}, "rms_displacement_along_one_axis_at_298_K_Å": {"Mg": 0.115, "Si": 0.1}, "rms_displacement_along_one_axis_at_0_K_Å": {"Mg": 0.064, "Si": 0.056}, "rms_displacement_by_axis_at_298_K_Å": {"Mg": {"a": 0.115, "b": 0.122, "c": 0.107}, "Si": {"a": 0.101, "b": 0.106, "c": 0.092}}}, "measured": ["Measured on Mg2Si (Fm-3m): Debye temperature 570 K (from elastic constants, resonant ultrasound).", "Measured on Mg2Si (Fm-3m): Debye temperature 578 K (from elastic constants, from measured elastic constants).", "Measured on Mg2Si (Fm-3m): heat capacity 67.9 J/(mol K) (298 K).", "Measured on Mg2Si (C1, Fm-3m): heat capacity 67.84 J/(mol K) (298 K).", "Measured on Mg2Si (C1 type, Fm-3m): heat capacity 22.62 J/(K·mol of atoms) (298 K).", "Measured on Mg2Si (Fm-3m): highest zone-centre phonon 267 cm⁻¹ (at 300 K).", "Measured on Mg2Si (Fm-3m): standard entropy 18 cal/(mol K) (298 K).", "Measured on Mg2Si (Fm-3m): standard entropy 18 cal/(mol K), or 25.1 J/(K·mol of atoms) (298 K)."], "structure": {"cell": {"a": 6.993, "b": 4.197, "c": 7.992}, "sites": [["Mg", "4c", 0.0315, 0.25, 0.1661], ["Mg", "4c", 0.1402, 0.25, 0.5612], ["Si", "4c", 0.253, 0.25, 0.8759]], "relaxed_in": "r²SCAN", "starting_structure": "a calculated one from the Open Quantum Materials Database"}, "ground_state": {"method": "r²SCAN", "program": "dft", "energy_above_hull_meV_per_atom": 89, "magnetic_order": "none"}, "notes_on_the_results": {"notes": ["The zone's boundary is listed only where a wave doubles the cell. The softest mode there has 60% of its kinetic energy on Mg and 40% on Si, and moves the atoms mostly along b.", "The spectrum has no gap wider than 6 cm⁻¹.", "The remaining notes are on the crystal's structure and ground state.", "The crystal lies 89 meV per atom above another structure of this formula, a measured one (COD 1537740) in space group Fm-3m."]}, "run_times": {"this_property": ["r²SCAN single point (12 atoms, 256 k-points): 25 s on 4 vCPUs (Intel Xeon).", "r²SCAN single point, 57 runs: from 12 s (12 atoms, 256 k-points) to 2.0 min (24 atoms, 288 k-points) on 16 vCPUs, summing to 46 min.", "phonopy, phonon spectrum and thermal properties from given force constants (12 atoms): 2 s on 4 vCPUs (AMD EPYC).", "phonopy, phonon density of states from given force constants (12 atoms): 1 s on 4 vCPUs (AMD EPYC).", "phonopy, phonon dispersion from given force constants (12 atoms): 1 s on 4 vCPUs (AMD EPYC).", "Together these used 12 vCPU-hours."]}}